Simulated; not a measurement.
{"formula": "Mg3SeS2", "space_group": "Immm", "property": "point defect", "of": {"defect": "Se on S's site"}, "method": {"name": "HSE06 supercell at one k-point, with the atoms held where r²SCAN left them after a search in PBEsol, and corrected for its size", "program": "VASP 6.6.1, with our DFT code for the band gap and the permittivities, and pydefect 0.10.1 for the correction", "known_error": "This sort of defect wasn't checked systematically, but donors' levels deeper than 0.1 eV were 0.3 eV from measured ones on average, and anion vacancies' 0.5 eV."}, "notes": ["Charges from +2 to −2 were calculated, in a supercell of 54 atoms whose images lie 11.2 Å apart. There, at one mean-value k-point, away from Γ, VASP relaxed 15 defect structures with PBEsol, and then, with r²SCAN, the best at each charge that the defect held. A relaxation stops, often at its first step in the second functional, once it is predicted to gain under 4 meV more in the first or 8 meV in the second, and that gain is counted. One that runs out of steps may have up to 50 meV left. The size correction (after Kumagai and Oba) uses a static permittivity of 15.5 to 17.0 by axis.", "An electron that might trap itself beside it wasn't sought. Only the nearest neighbours are listed, so longer bonds may be left out.", "The remaining notes are on the crystal's structure and ground state.", "The gap in r²SCAN is typically 20 to 30% too narrow, by our tests."], "caution": "Some of these results are doubtful; see the notes after them.", "structure": {"cell": {"a": 3.74, "b": 5.302, "c": 11.236}, "sites": [["Mg", "2a", 0, 0, 0], ["Mg", "4i", 0, 0, 0.3254], ["Se", "2d", 0.5, 0, 0.5], ["S", "4j", 0.5, 0, 0.1665]], "relaxed_in": "r²SCAN", "starting_structure": "a calculated one from the Alexandria database"}, "values": {"host_band_gap_eV": 3.22, "stable_charges": [0], "transition_levels": []}, "ground_state": {"method": "r²SCAN", "program": "our DFT code", "energy_above_hull_meV_per_atom": 15, "magnetic_order": "none"}, "notes_on_the_results": {"notes": ["VASP then ran HSE06 on two of the defect's structures and on the perfect cell, with the atoms held. Those are the states that were stable in r²SCAN or might become so, and the hybrid hasn't tested any other charge. The valence-band top is the perfect cell's highest level, moved by r²SCAN's step from its k-point to the true top, and the gap of 3.2 eV is HSE06's by our DFT code.", "The defect is neutral at every Fermi level, with no level found in the gap. No positive state was found to be stable in the gap (though the crossing (+1/0) lies only 0.06 eV inside the valence band). No negative state was found to be stable in the gap.", "Counting from the valence-band top, the study from r²SCAN's energies, in the same gap, has no level in the gap.", "At a charge of 0, it has 6 Mg at 2.65 to 2.71 Å, where S had 6 Mg at 2.59 to 2.65 Å.", "HSE06 often makes so wide a gap too narrow, by a few tenths of an eV or, in the widest, by over 2 eV, so levels may lie further from one edge or both than is given, and one just inside the true gap may be missed."]}, "run_times": {"this_property": ["Our DFT code, r²SCAN single point (6 atoms, 72 k-points): 7 s on 4 vCPUs (AMD EPYC).", "Our DFT code, HSE06 single point with band energies (6 atoms, 72 k-points, bands at 1 k-point): 22 s on 16 vCPUs (AMD EPYC).", "Our DFT code, r²SCAN single point with band energies (6 atoms, 243 k-points, bands at 4 k-points): 10 s on 4 vCPUs (AMD EPYC).", "Our DFT code, r²SCAN DFPT Γ-point phonons, permittivity and Born charges with their ground state (6 atoms, 135 k-points, further k-points of its own for the field's response): 13 s on 16 vCPUs (AMD EPYC).", "pydefect, finite-size charge corrections, 19 runs: 2 to 3 s each on 4 vCPUs, summing to 43 s.", "Its runs, timed or not, include those on the perfect crystal, and the semilocal search for the defect's structures."]}}